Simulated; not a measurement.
{"formula": "FeTi2O2(PO4)2", "space_group": "P2_1/c", "property": "relaxed structure and formation energy", "method": {"name": "r²SCAN+U (U = 2.5 eV on Fe and 1.4 eV on Ti)", "program": "dft", "known_error": "On oxides and halides with a U in our tests, it missed measured formation enthalpies by 0.03 eV per atom and volumes by 1% on average. Its competing phases and elements may have used one too. Put on one zero, their energies agreed within 0.13 meV per atom in nine of ten, but about one magnetic run in fifty ended in another state."}, "notes": ["A learned potential took the relaxation's first steps, and DFT finished it. No distortion of lower symmetry was looked for, except any that an order of spins or orbitals brings, so the crystal may be unstable against one.", "The hull is built from a list of measured and predicted phases of these elements, in the same method. Most of those were relaxed by a learned potential and then loosely by DFT, which in a few left the potential's cell as it was.", "The energies of the metals with a U, and of O₂, F₂ and Cl₂, each have a shift that is fitted to measured formation enthalpies.", "A label such as O1 counts that element's sites, in the structure's order.", "The formation energy is relative to Fe's fitted energy, Ti's fitted energy, black P (measured enthalpies usually start from red P or else from white P, which lies higher) and O₂'s fitted energy.", "Our list of phases has no other structure of this formula, so none was compared.", "In our tests on oxides, the gap in r²SCAN with a U missed measured ones by 0.5 eV on average, and was about as often too wide as too narrow.", "r²SCAN+U can choose the wrong magnetic order, or give one to a crystal that really has none."], "caution": "Some of these results are doubtful; see the notes after them.", "structure": {"cell": {"a": 7.379, "b": 7.393, "c": 7.354, "beta": 119.22}, "sites": [["Fe", "2a", 0, 0, 0], ["Ti", "4e", 0.2668, 0.2239, 0.7911], ["P", "4e", 0.2475, 0.623, 0.9981], ["O", "4e", 0.0583, 0.7495, 0.9068], ["O", "4e", 0.2277, 0.0036, 0.3226], ["O", "4e", 0.2348, 0.1629, 1.0031], ["O", "4e", 0.2562, 0.5106, 0.1769], ["O", "4e", 0.441, 0.7409, 0.0778]], "relaxed_in": "r²SCAN+U (U = 2.5 eV on Fe and 1.4 eV on Ti)", "before_relaxation": {"source": "a calculated one from the Materials Project", "space_group": "P2_1/c", "cell": {"a": 7.456, "b": 7.511, "c": 7.524, "beta": 119.89}, "sites": [["Fe", "2a", 0, 0, 0], ["Ti", "4e", 0.264, 0.2236, 0.7918], ["P", "4e", 0.2479, 0.6181, 0.9979], ["O", "4e", 0.0602, 0.7459, 0.9135], ["O", "4e", 0.2195, 0.0061, 0.3198], ["O", "4e", 0.2326, 0.1583, 0.9967], ["O", "4e", 0.2617, 0.5046, 0.1754], ["O", "4e", 0.4443, 0.732, 0.0758]]}}, "values": {"formation_energy_eV_per_atom": -2.745, "energy_above_hull_meV_per_atom": 0, "band_gap_eV": 1.99, "gap_is_direct": false, "least_direct_gap_eV": 2.01, "density_g_per_cm3": 3.54, "volume_Å3_per_atom": 11.67, "magnetic_order": "ferromagnetic", "kind_of_order_is_decided_in_this_method": false, "net_moment_μB_per_formula_unit": 4.0, "dimensions_of_bonding": 3, "is_polar": false, "nearest_neighbours_Å": {"P–O": 1.52, "Ti–O": 1.75, "Fe–O": 2.09}, "neighbours": {"Fe": "6 O (2 at 2.09, 2 at 2.10 and 2 at 2.14 Å) [FeO₆ octahedron, angles 77 to 103°]", "Ti": "6 O at 1.75 to 2.18 Å [TiO₆ octahedron, uneven bonds, angles 75 to 101°]", "P": "4 O (1 at 1.52, 1 at 1.53 and 2 at 1.54 Å)", "O1 and O2": "1 P at 1.54 Å, 1 Fe at 2.09 to 2.14 Å and 1 Ti at 2.06 to 2.12 Å", "O3": "2 Ti at 1.75 and 2.18 Å and 1 Fe at 2.10 Å", "O4 and O5": "1 P at 1.52 to 1.53 Å and 1 Ti at 1.90 to 1.91 Å (P–O–Ti 148 to 153°)"}, "shortest_distances_of_other_pairs_Å": {"Fe–Ti": 2.92, "Ti–Ti": 3.7}, "lowest_mixture_of_other_formulas": [{"formula": "FeTi4(PO4)6", "space_group": "R-3", "share_of_atoms": 0.583, "formation_energy_eV_per_atom": -2.76, "structure_is_from": "the Materials Project"}, {"formula": "Fe3(PO4)2", "space_group": "P2_1/c", "share_of_atoms": 0.217, "formation_energy_eV_per_atom": -2.156, "structure_is_from": "the Materials Project"}, {"formula": "TiO2", "space_group": "I4_1/amd", "share_of_atoms": 0.2, "formation_energy_eV_per_atom": -3.301, "structure_is_from": "the Materials Project"}], "energy_above_that_mixture_meV_per_atom": -7}, "notes_on_the_results": {"notes": ["The lowest orders that were compared lie within 1 meV per magnetic atom of each other, so in this method the crystal would order only below about 10 K, if at all, unless other pairs of spins couple more strongly.", "Through its 6 O, Fe shares faces with 2 Ti, and corners with 2 Ti and 4 P. Through its 6 O, Ti shares a face with 1 Fe, and corners with 1 Fe, 2 Ti (Ti–O–Ti 140°) and 4 P. Through its 4 O, P shares corners with 2 Fe and 4 Ti.", "The TiO₂ in the mixture lies 8 meV per atom below its usual form, which is in space group P4_2/mnm (COD 9001681).", "The magnetic order is undecided, since the lowest states are too close to rank with confidence.", "Occupations of the d shells' natural orbitals, out of 1 for each spin, with U = 2.5 eV on Fe and 1.4 eV on Ti: Fe, majority 1.00 × 2, 0.99 × 2, 0.98 and minority 0.96, 0.12, 0.09, 0.03 × 2; Ti, majority 0.30, 0.24, 0.21, 0.19, 0.14 and minority 0.30, 0.24, 0.21, 0.17, 0.14.", "The electrons with a U may settle in several states, and this is the lowest that a search found in this cell.", "The band gap runs from the top of the valence bands at the zone-boundary point k = (0.5, 0, 0) in the minority spin to the bottom of the conduction bands at Γ in the other. The least direct gap within one spin lies at Γ. Here k is in the reciprocal axes of the conventional cell."]}, "run_times": {"relaxation_and_ground_state": ["The learned potential PET-OMat, first guess at the structure, which DFT may not use (30 atoms): 10 s on 4 vCPUs (AMD EPYC).", "r²SCAN+U single point, 24 runs (spin-polarised): from 8 s (30 atoms, 3×3×3 k-mesh, light settings) to 2.5 min (60 atoms, 18 k-points, light settings) on 16 vCPUs, summing to 16 min.", "r²SCAN+U single point, 3 runs (30 atoms, light settings): from 11 s (3×3×3 k-mesh) to 23 s (16 k-points, spin-polarised) on 4 vCPUs (AMD EPYC), summing to 52 s.", "r²SCAN+U search for the lowest filling of the orbitals, 2 runs (30 atoms, 8 k-points, spin-polarised, light settings): 3.0 to 4.0 min each on 4 vCPUs (AMD EPYC).", "r²SCAN+U relaxation (30 atoms, 3×3×3 k-mesh, spin-polarised, 10 steps): 46 s on 16 vCPUs (AMD EPYC).", "r²SCAN+U single point with band energies, 2 runs (30 atoms, 160 k-points, spin-polarised): 39 s (bands at 10 k-points) and 48 s (bands at 74 k-points) on 16 vCPUs (AMD EPYC).", "Together these used 5.4 vCPU-hours."]}}